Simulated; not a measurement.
{"formula": "AlV2Se4", "space_group": "Fd-3m", "property": "magnetic ground state among collinear orders", "method": {"name": "r²SCAN", "program": "dft", "known_error": "On metals of V to Ni other than oxides and halides in our tests, it told rightly whether a magnet has a net moment or is an antiferromagnet in 82 of 96, made strong magnets' net moments 14% too large on average, and gave moments to 13 of 22 that have no magnetic order. Its competing phases and elements may have used any of our builds. Put on one zero, their energies agreed within 0.13 meV per atom in nine of ten, but about one magnetic run in fifty ended in another state."}, "notes": ["The moments are spins alone, and a site's is that within a sphere whose radius is about 0.4 of its atom's shortest bond.", "Plain r²SCAN's moments in the antiferromagnetic metals that we tested were about right where the measured ones are large, but 1 to 2 μB too high where those are about 2 μB or less. Plain r²SCAN also gives moments, small or large, to many metals that have no magnetic order.", "Without a U, r²SCAN can turn an insulating sulfide or selenide with moments into a metal, as r²SCAN did GaV₄S₈ in our tests, though most such metals had no gap in HSE06 either."], "caution": "Some of these results are doubtful; see the notes after them.", "structure": {"origin_choice": 2, "cell": {"a": 10.608}, "sites": [["Al", "8a", 0.125, 0.125, 0.125], ["V", "16d", 0.5, 0.5, 0.5], ["Se", "32e", 0.2557, 0.2557, 0.2557]], "relaxed_in": "r²SCAN", "starting_structure": "a calculated one from the Alexandria database"}, "values": {"magnetic_order": "antiferromagnetic", "kind_of_order_is_decided_in_this_method": true, "net_moment_μB_per_formula_unit": 0.0, "site_moments_μB": {"V": [2.14, -2.14]}, "list_of_orders": [{"order": "the ground state's order (spins opposed in 2/3 of the V–V pairs at 3.76 Å and 1/3 at 6.51 Å)", "energy_meV_per_magnetic_atom": -3.2}, {"order": "parallel spins", "energy_meV_per_magnetic_atom": 0}, {"order": "spins opposed in 2/3 of the V–V pairs at 3.76 Å and 2/3 at 6.51 Å", "energy_meV_per_magnetic_atom": 6.8}, {"order": "spins opposed in 1/3 of the V–V pairs at 3.76 Å and 2/3 at 6.51 Å", "energy_meV_per_magnetic_atom": 11.6}]}, "ground_state": {"method": "r²SCAN", "program": "dft", "energy_above_hull_meV_per_atom": 31}, "notes_on_the_results": {"notes": ["By their coarse meshes of k-points, the list's energies can be several meV off.", "Spins are opposed in 2/3 of the V–V pairs at 3.75 Å. The spins form (210) layers 1.2 Å apart, two up and two down.", "This is the lowest state found from 14 collinear starts. The list's distances and energies, per V, are from rougher runs with fewer k-points, on the structure relaxed from parallel spins. With the two compared states relaxed and with the full k-points, this state lies 4.7 meV per V below parallel spins. The list leaves out further states, from +11.7 up."]}}